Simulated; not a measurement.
{"formula": "Tl2AgPdCl6", "space_group": "I4/m", "property": "relaxed structure and formation energy", "method": {"name": "r²SCAN+rVV10", "program": "our DFT code", "known_error": "On compounds with a large volume per atom in our tests, it missed measured formation enthalpies by 0.06 eV per atom and volumes by 1.7% on average. Its competing phases and elements may have used any of our builds. Put on one zero, their energies agreed within 0.13 meV per atom in nine of ten, but about one magnetic run in fifty ended in another state."}, "notes": ["The values with spin–orbit coupling rest on a further run, with no atom moved and the spins started along c. All the others leave it out. In our tests on six compounds, our DFT code and VASP differed by 0.01 eV per atom on average in the coupling's effect on the formation energy.", "The hull is built from a list of measured and predicted phases of these elements, in the same method. Most of those were relaxed by a learned potential and then loosely by DFT, which in a few left the potential's cell as it was.", "In our tests the cohesive energies of 22 transition metals missed by 0.4 eV per atom on average, and a compound carries its elements' errors in proportion.", "Without spin–orbit coupling, which lowers free atoms of Tl, Pb, Bi and Po, the cohesive energy is too high.", "The states at the Fermi level are averaged over about 0.1 eV.", "A label such as Cl1 counts that element's sites, in the structure's order.", "Our list of phases has no other structure of this formula, so none was compared.", "Without a U, r²SCAN+rVV10 can turn an insulating oxide or halide with moments into a metal.", "r²SCAN+rVV10 can give a metal moments that are too large, or that the real one lacks, and can choose the wrong order."], "values": {"formation_energy_eV_per_atom": -0.942, "energy_above_hull_meV_per_atom": 0, "cohesive_energy_eV_per_atom": 2.96, "band_gap_eV": 0.0, "states_at_fermi_level_per_eV_per_atom": 0.17, "unenhanced_sommerfeld_coefficient_mJ_per_K2_per_mol_of_atoms": 0.41, "density_g_per_cm3": 5.67, "volume_Å3_per_atom": 24.49, "magnetic_order": "ferromagnetic", "kind_of_order_is_decided_in_this_method": true, "net_moment_μB_per_formula_unit": 0.76, "formation_energy_with_spin_orbit_eV_per_atom": -0.903, "band_gap_with_spin_orbit_eV": 0.0, "states_at_fermi_level_with_spin_orbit_per_eV_per_atom": 0.21, "dimensions_of_bonding": 3, "is_polar": false, "nearest_neighbours_Å": {"Pd–Cl": 2.41, "Ag–Cl": 2.56, "Tl–Cl": 3.36}, "neighbours": {"Tl": "12 Cl (4 at 3.36, 4 at 3.50 and 4 at 3.68 Å) [TlCl₁₂ cuboctahedron]", "Ag": "6 Cl (4 at 2.56 and 2 at 2.58 Å) [AgCl₆ octahedron]", "Pd": "6 Cl at 2.41 Å [PdCl₆ octahedron]", "Cl1": "1 Pd at 2.41 Å, 1 Ag at 2.58 Å (Pd–Cl–Ag 180°) and 4 Tl at 3.50 Å", "Cl2": "1 Pd at 2.41 Å, 1 Ag at 2.56 Å (Pd–Cl–Ag 170°) and 4 Tl (2 at 3.36 and 2 at 3.68 Å)"}, "lowest_mixture_of_other_formulas": [{"formula": "Tl2PdCl6", "space_group": "Fm-3m", "share_of_atoms": 0.45, "formation_energy_eV_per_atom": -0.982, "structure_is_by_analogy": true}, {"formula": "Tl3PdCl5", "space_group": "Pbca", "share_of_atoms": 0.225, "formation_energy_eV_per_atom": -1.075, "structure_is_from": "the Materials Project"}, {"formula": "AgCl", "space_group": "Fm-3m", "share_of_atoms": 0.2, "formation_energy_eV_per_atom": -0.673, "structure_is_from": "the Materials Project"}, {"formula": "TlPdCl3", "space_group": "Pm-3m", "share_of_atoms": 0.125, "formation_energy_eV_per_atom": -0.945, "structure_is_from": "our own calculations"}], "energy_above_that_mixture_meV_per_atom": -5}, "structure": {"cell": {"a": 7.002, "c": 9.989}, "sites": [["Tl", "4d", 0, 0.5, 0.25], ["Ag", "2a", 0, 0, 0], ["Pd", "2b", 0, 0, 0.5], ["Cl", "4e", 0, 0, 0.2582], ["Cl", "8h", 0.2346, 0.2804, 0]], "relaxed_in": "r²SCAN+rVV10", "before_relaxation": {"source": "a calculated one from the Open Quantum Materials Database", "space_group": "I4/m", "cell": {"a": 7.089, "c": 10.193}, "sites": [["Tl", "4d", 0, 0.5, 0.25], ["Ag", "2a", 0, 0, 0], ["Pd", "2b", 0, 0, 0.5], ["Cl", "4e", 0, 0, 0.2603], ["Cl", "8h", 0.2264, 0.2918, 0]]}}, "notes_on_the_results": {"notes": ["DFT reaches this structure both by itself and after a learned potential has taken the relaxation's first steps. No distortion of lower symmetry was looked for, except any that an order of spins or orbitals brings, so the crystal may be unstable against one.", "Through its 12 Cl, Tl shares faces with 6 Tl, 4 Ag and 4 Pd, and corners with 12 Tl. Through its 6 Cl, Ag shares faces with 8 Tl, and corners with 6 Pd. Through its 6 Cl, Pd shares faces with 8 Tl, and corners with 6 Ag.", "The formation energy is relative to hcp Tl, fcc Ag, fcc Pd (ferromagnetic in r²SCAN+rVV10, unlike the real metal; the moments lower that metal by about 10 meV per Pd atom) and Cl₂ molecules.", "Its electrons could fill whole bands, but these overlap the next by at least 1.39 eV."]}, "run_times": {"relaxation_and_ground_state": ["The learned potential PET-MAD, first guess at the structure, which DFT may not use (10 atoms): 23 s on 4 vCPUs (AMD EPYC).", "Our DFT code, r²SCAN+rVV10 single point, 5 runs (10 atoms, 4×4×4 k-mesh): from 8 s (light settings) to 23 s (spin-polarised) on 4 vCPUs (Intel Xeon), summing to 79 s.", "Our DFT code, r²SCAN+rVV10 single point, 5 runs (20 atoms, 32 k-points, spin-polarised, light settings): 12 to 28 s each on 16 vCPUs (Intel Xeon), summing to 93 s.", "Our DFT code, r²SCAN+rVV10 relaxation, 11 runs: from 18 s (10 atoms, 200 k-points, 15 steps) to 2.5 min (20 atoms, 96 k-points, spin-polarised, 14 steps) on 16 vCPUs, summing to 10 min.", "Our DFT code, r²SCAN+rVV10 single point with band energies (10 atoms, 432 k-points, bands at 149 k-points, spin-polarised): 52 s on 16 vCPUs (Intel Xeon).", "Our DFT code, r²SCAN+rVV10 single point with density of states (10 atoms, 4×4×4 k-mesh, 8×8×8 k-mesh for the density of states, spin-polarised): 9 s on 16 vCPUs (AMD EPYC).", "Our DFT code, r²SCAN+rVV10+SOC single point with density of states (10 atoms, 4×4×4 k-mesh, 8×8×8 k-mesh for the density of states): 31 s on 16 vCPUs (Intel Xeon).", "Together these used 3.7 vCPU-hours."]}}